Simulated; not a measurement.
{"formula": "CsBiGeS4", "space_group": "P2_1/c", "property": "relaxed structure and ground state", "method": {"name": "vdW-DF-cx", "program": "VASP 6.6.1", "in_general": "The crystal is relaxed with density functional theory in VASP, a plane-wave PAW code, using vdW-DF-cx, a nonlocal van der Waals functional, with spin. DFT starts from a learned potential's guess (PET-MAD or PET-OMat) where that lies near the starting structure, and from the starting structure too where the guess goes far. A few collinear magnetic orders are tried wherever a moment survives, and the relaxation keeps the starting symmetry unless such an order lowers it. All this is at 0 K, for perfectly ordered crystals, without zero-point energy, spin–orbit coupling or a Hubbard U. VASP gives the energies, forces and stresses, and our own optimiser moves the atoms and the cell, with the stress corrected for the finite cutoff.", "caveats": ["Spin–orbit coupling, which is left out, may narrow this gap. In our tests on 266 insulators with bismuth, pooled over methods from PBE and r²SCAN to hybrids and G₀W₀, it took 0.45 eV off the gap in the median, and up to 1.7."]}, "values": {"volume_Å3_per_atom": 27.85, "density_g_per_cm3": 4.62, "formation_energy_eV_per_atom": -0.725, "band_gap_eV": 1.74, "least_direct_gap_eV": 1.84, "magnetic_order": "none"}, "structure": {"cell": {"a": 6.516, "b": 6.794, "c": 18.922, "beta": 111.42}, "sites": [["Cs", "4e", 0.2051, 0.2563, 0.4672], ["Bi", "4e", 0.3154, 0.7197, 0.2758], ["Ge", "4e", 0.1229, 0.2289, 0.6633], ["S", "4e", 0.1445, 0.1706, 0.7822], ["S", "4e", 0.2291, 0.761, 0.4107], ["S", "4e", 0.3222, 0.5132, 0.1416], ["S", "4e", 0.3012, 0.0022, 0.1498]], "relaxed_in": "vdW-DF-cx", "starting_structure": "a measured one from the Crystallography Open Database", "before_relaxation": {"space_group": "P2_1/c", "cell": {"a": 6.547, "b": 6.928, "c": 18.888, "beta": 110.17}, "sites": [["Cs", "4e", 0.2272, 0.2452, 0.4649], ["Bi", "4e", 0.3212, 0.6867, 0.2776], ["Ge", "4e", 0.1243, 0.2187, 0.6595], ["S", "4e", 0.1519, 0.1623, 0.779], ["S", "4e", 0.2212, 0.7455, 0.409], ["S", "4e", 0.2991, 0.5276, 0.1351], ["S", "4e", 0.3047, 0.0183, 0.148]]}}, "measured": ["Measured at 153 K: a = 6.547 Å, b = 6.928 Å, c = 18.888 Å and β = 110.17° (Yao et al., Inorganic Chemistry, 2002; COD 4319065). The relaxed volume is 3.0% smaller. In the measured cell, the relaxed fractional coordinates put every atom within 0.24 Å of its measured place."], "notes_on_the_results": {"notes": ["Relaxed CsBiGeS₄: space group P2_1/c, 28 atoms in the primitive cell, 27.85 Å³ per atom, 4.62 g/cm³", "Neighbours: Cs has 9 S (8 at 3.41 to 3.69 and 1 at 4.26 Å) and 2 Ge at 3.94 and 4.20 Å [1 more S at 4.59 Å]. Bi has 7 S at 2.80 to 3.05 Å. Ge has 4 S at 2.21 to 2.24 Å [GeS₄ tetrahedron, angles 103 to 117°]. S1 has 1 Ge at 2.24 Å, 2 Bi at 2.89 and 2.90 Å and 1 Cs at 3.41 Å. S2 has 1 Ge at 2.21 Å, 1 Bi at 2.82 Å (Ge–S–Bi 86°) and 4 Cs (3 at 3.55 to 3.61 and 1 at 4.26 Å). S3 and S4 have 1 Ge at 2.22 to 2.23 Å, 2 Bi at 2.80 to 3.05 Å and 2 Cs at 3.60 to 3.69 Å. The shortest Bi–Ge distance is 3.43 Å.", "Formation energy: −0.725 eV per atom, from bcc Cs (space group Im-3m), rhombohedral Bi (space group R-3m), Ge (space group Fd-3m) and orthorhombic S₈ (space group Fddd).", "Magnetism: no moments survive from a start with parallel spins.", "Band gap (vdW-DF-cx): 1.74 eV, indirect, from a point near k = (0.15, 0.17, 0.25) to the zone-boundary point k = (0.5, 0, −1). The least direct gap is 1.84 eV, at the zone-boundary point k = (0.5, 0, −1). Spin–orbit coupling, which is left out, may narrow this gap. In our tests on 266 insulators with bismuth, pooled over methods from PBE and r²SCAN to hybrids and G₀W₀, it took 0.45 eV off the gap in the median, and up to 1.7. Here k is in the reciprocal axes of the conventional cell."]}, "run_times": {"this_calculation": ["VASP, vdW-DF-cx single point, 2 runs (28 atoms): 2.3 min (9 k-points, spin-polarised, light settings) and 5.4 min (32 k-points) on 32 vCPUs (AMD EPYC).", "The learned potential PET-OMat, finite-difference Hessian to precondition DFT's relaxation (28 atoms): 12 s on 4 vCPUs (AMD EPYC).", "VASP, vdW-DF-cx relaxation (28 atoms, 9 k-points, 5 steps): 8.0 min on 32 vCPUs (AMD EPYC).", "VASP, vdW-DF-cx single point with band energies (28 atoms, 12 k-points, bands at 84 k-points): 16 min on 32 vCPUs (AMD EPYC).", "Together these used 17 vCPU-hours."]}}